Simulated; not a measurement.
{"formula": "CaSb10O10S6", "space_group": "C2/c", "property": "point defect", "of": {"defect": "Te on Sb's site", "site": ["Sb", "8f", 0.2261, 0.4095, 0.1324]}, "method": {"name": "HSE06 supercell at one k-point, with the atoms held where r²SCAN left them after a search in PBEsol, and corrected for its size", "program": "VASP 6.6.1, with our DFT code for the band gap and the permittivities, and pydefect 0.10.1 for the correction"}, "notes": ["Only the nearest neighbours are listed, so longer bonds may be left out.", "The remaining notes are on the crystal's structure and ground state.", "The gap in r²SCAN is typically 20 to 30% too narrow, by our tests."], "caution": "Some of these results are doubtful; see the notes after them.", "values": {"host_band_gap_eV": 2.5, "stable_charges": [1, -1], "transition_levels": [{"charges": "+1/-1", "above_valence_band_eV": 1.21, "below_conduction_band_eV": 1.29}]}, "structure": {"cell": {"a": 25.599, "b": 5.721, "c": 17.142, "beta": 117.58}, "sites": [["Ca", "4e", 0, 0.0513, 0.25], ["Sb", "8f", 0.0484, 0.4932, 0.9096], ["Sb", "8f", 0.0601, 0.056, 0.0836], ["Sb", "8f", 0.097, 0.3885, 0.7501], ["Sb", "8f", 0.1638, 0.1131, 0.4503], ["Sb", "8f", 0.2261, 0.4095, 0.1324], ["O", "8f", 0.0242, 0.1698, 0.4815], ["O", "8f", 0.0298, 0.3844, 0.1796], ["O", "8f", 0.0438, 0.1439, 0.6637], ["O", "8f", 0.0615, 0.2808, 0.8251], ["O", "8f", 0.0824, 0.2451, 0.3717], ["S", "8f", 0.1723, 0.0722, 0.3119], ["S", "8f", 0.1751, 0.2533, 0.6417], ["S", "8f", 0.2043, 0.4836, 0.9742]], "relaxed_in": "r²SCAN", "starting_structure": "a measured one from the Crystallography Open Database"}, "ground_state": {"method": "r²SCAN", "program": "our DFT code", "energy_above_hull_meV_per_atom": 0, "magnetic_order": "none"}, "notes_on_the_results": {"notes": ["The perfect crystal gains by a distortion that a defect or a carrier set off in another calculation, so it is probably unstable at 0 K, and these numbers are for the undistorted form.", "Charges from +1 to −1 were calculated, in a supercell of 108 atoms whose images lie 11.4 Å apart. There, at one mean-value k-point, away from Γ, VASP relaxed 14 defect structures with PBEsol, and then, with r²SCAN, the best at each charge that the defect held. A relaxation stops, often at its first step in the second functional, once it is predicted to gain under 4 meV more in the first or 8 meV in the second, and that gain is counted. One that runs out of steps may have up to 50 meV left. The size correction (after Kumagai and Oba) uses a static permittivity taken as 15 to 26 by axis. In our DFT code's perturbation theory with r²SCAN a polar vibration is too near zero in frequency to fix the permittivity, and that vibration is taken as real and very soft. Of three sites it is on the one that is lowest at a charge of +1, by 0.27 and 0.50 eV in PBEsol. Its other charges were started only there, and on another site its levels may differ. Of the five sites that Sb has, only three were calculated.", "VASP then ran HSE06 on three of the defect's structures and on the perfect cell, with the atoms held. Those are the states that were stable in r²SCAN or might become so, and the hybrid hasn't tested any other charge. The valence-band top is the perfect cell's highest level, moved by r²SCAN's step from its k-point to the true top, and the gap of 2.5 eV is HSE06's by our DFT code. These values leave out spin–orbit coupling, which narrows the ground state's gap by 0.04 eV.", "As the Fermi level rises through the gap, the defect's charge goes from +1 to −1. (+1/−1) lies 1.21 eV above the valence-band top and 1.29 eV below the conduction-band bottom. It takes more than one electron at once (negative U), and there the charge 0 lies 0.18 eV higher.", "Counting from the valence-band top, the study from r²SCAN's energies, in the same gap, has (+1/−1) at 1.16 eV.", "At a charge of +1, it has 3 S at 2.31 to 2.64 Å, where Sb had 3 S at 2.38 to 2.54 Å, and lies 0.3 Å off the site. At a charge of −1, it has 2 S at 2.39 Å, where Sb had 3 S at 2.38 to 2.54 Å (of which 1 S is now 3.55 Å away), and lies 0.7 Å off the site.", "HSE06 often makes so wide a gap too narrow, by a few tenths of an eV or, in the widest, by over 2 eV, so levels may lie further from one edge or both than is given, and one just inside the true gap may be missed."], "on_the_method": {"known_error": "Twenty donors' levels were 0.13 eV from measured ones on average, but the eight deeper than 0.1 eV were 0.3 off and the worst 1.2."}}, "run_times": {"this_property": ["Our DFT code, HSE06 single point with band energies (54 atoms, 5 k-points, bands at 4 k-points): 12 min on 32 vCPUs (AMD EPYC).", "Our DFT code, r²SCAN single point with band energies (54 atoms, 24 k-points, bands at 4 k-points): 27 s on 16 vCPUs (AMD EPYC).", "Our DFT code, r²SCAN DFPT Γ-point phonons, permittivity and Born charges with their ground state (54 atoms, 24 k-points, further k-points of its own for the field's response): 15 min on 16 vCPUs (AMD EPYC).", "Our DFT code, r²SCAN DFPT Γ-point phonons with their ground state (54 atoms, 60 k-points): 40 min on 16 vCPUs (AMD EPYC).", "pydefect, finite-size charge corrections, 15 runs: 2 to 4 s each on 4 vCPUs, summing to 38 s.", "Its runs, timed or not, include those on the perfect crystal, and the semilocal search for the defect's structures."]}}